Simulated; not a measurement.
{"formula": "SrNb2Ir2", "space_group": "I4/mmm", "property": "Mössbauer parameters", "of": {"nucleus": "193Ir"}, "method": {"name": "r²SCAN", "program": "dft", "known_error": "These runs use's own PAW data, which differ from the ground state's."}, "notes": ["Spin–orbit coupling is left out, which can move the gradients at and beside Ir. In our tests it moved some heavy elements' by next to nothing, and Bi's in Bi₂Se₃ by over half."], "structure": {"cell": {"a": 4.498, "c": 10.524}, "sites": [["Sr", "2a", 0, 0, 0], ["Nb", "4d", 0, 0.5, 0.25], ["Ir", "4e", 0, 0, 0.3719]], "relaxed_in": "r²SCAN", "starting_structure": "a calculated one from the Alexandria database"}, "values": {"sites": {"Ir": {"isomer_shift_mm_per_s": 2.85, "quadrupole_splitting_mm_per_s": -4.43, "Vzz_1e21_V_per_m2": -28.7, "asymmetry": 0, "Vzz_axis": "along c (towards a neighbouring Ir)"}}}, "ground_state": {"method": "r²SCAN", "program": "dft", "energy_above_hull_meV_per_atom": 0, "magnetic_order": "none"}, "notes_on_the_results": {"notes": ["The parameters are for atoms at rest. Velocities are for the γ ray of 73 keV. The splitting has the sign of eQVzz, for the ground level's tabulated quadrupole moment Q of +751 mb (Stone, IAEA, INDC(NDS)-0833, 2021).", "By Löwdin's projections in the DFT code, Ir's d orbitals hold 7.87 electrons, and dxy + dx²−y² − (dxz + dyz)/2 − dz² is −0.05, with z along the axis of Vzz. These counts move charge from anions to cations, so they compare only between sites with like neighbours, and to about 0.03 electron. A positive imbalance makes Vzz more positive, but uneven p orbitals, which aren't counted, often outweigh it.", "The isomer shift is against Ir metal, from the density at the nucleus by a straight line that is fitted to the measured shifts of 7 sites. So few sites make the known error itself unsure, and five of them are complex ions, which we calculated in salts of our own choice."]}, "run_times": {"this_property": ["r²SCAN single point with electric field gradients (5 atoms, 3,888 k-points): 83 s on 4 vCPUs (Intel Xeon).", "r²SCAN single point with electric field gradients on a coarser k-mesh as a check (5 atoms, 1,728 k-points): 17 s on 4 vCPUs (Intel Xeon).", "r²SCAN single point (5 atoms, 864 k-points): 15 s on 4 vCPUs (AMD EPYC).", "Together these used 7.7 vCPU-minutes."]}}